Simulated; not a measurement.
{"material": "amorphous Si₀.₇Zr₀.₃O₂ on monolayer WS₂", "family": "amorphous insulators on monolayer channels", "design": {"channel": "WS2", "host": "Si", "guest": "Zr", "share": 0.3, "nitrogen": 0}, "what": "one periodic stack of amorphous Si₀.₇Zr₀.₃O₂ and monolayer WS₂, with two interfaces", "formula": "W12Zr12H8O84S24Si28", "method": "A stack is periodic, with one perfect trigonal prismatic sheet of 12 formula units between the two faces of a film of the insulator. The film was melted and quenched alone by the learned potential PET-MAD, with every mass set to 25 u, and four hydrogens on each face, which extra anions balance (two H₂O in an oxide). Restraints kept it within 21 Å, the anions apart, and each hydrogen on an anion near its face. That potential, with D3's dispersion, laid the sheet on the film and set the stack's height. Then r²SCAN+rVV10 relaxed its atoms for up to about eight steps at Γ, and r²SCAN at one other k-point lined up the sheet and the film's middle by the potentials at their atoms. The insulator's edges are medians over 6 cells of the glass alone, which PET-MAD quenched and r²SCAN relaxed. They are from PBE0 with 1/ε∞ of exact exchange, in one snapshot of PET-MAD's zero-point and 300 K vibrations. The sheet is cut from the 2H crystal, as r²SCAN+rVV10 relaxes that. Its edges are the free sheet's in HSE06, each moved as spin–orbit coupling moves r²SCAN's. The code is our DFT code, but for the crystal, the spin–orbit shifts and the glass's ε∞, which are VASP's.", "check_against_measurements": {"summary": "This method failed its check, against 20 barriers for holes by photoemission on MoS₂ and WS₂ of one or more layers. A change of insulator was 1.31 eV off (root mean square), where 0.5 was allowed and predicting no change gives 1.28. The values were 1.0 eV off, and the worst, one each of TiO₂ and ZnO, 2.5 eV. Three changes of channel on silica were 0.95 eV off, against 0.57. Six conduction edges by internal photoemission were from 0.4 eV too low to 1.4 eV too high. These figures are from before hydrogen was tethered to the anions in the melt. The channel's gap, which the barrier for electrons subtracts, is unchecked, as are the density, the permittivity and the bonds.", "properties": {}}, "caveats": ["The barriers rest on the dipoles of the film's faces, which the potential and the assumed amount of hydrogen set, and the standard errors leave that out. The potential feels no long-range field, and nothing keeps a film unpolarised. So a stack's barriers are for the film's middle, between faces whose own can differ by 2 eV. An insulator that is grown on a sheet may meet it quite differently, and its screening of the sheet's gap isn't included.", "A stack has a gap if r²SCAN gives it over 0.3 eV at its one k-point. The others are averaged in, and the mean is unsound if they are the majority.", "By our own rule, a cell is partly crystallised if its cations' strongest Bragg peak is over half a perfect crystal's. Glassy ones have 0.15 to 0.4 of it, and some lie between.", "The hybrid's gaps of these glasses can miss those of real films by about 2 eV either way. Silica's is 9.9 eV against a measured 8.9 (Afanas'ev and Stesmans, 2000).", "The quick quench leaves defects in some films, such as molecules of water, or silicon with under four anions."], "against_photoemission": "This very pair wasn't compared. In the check's SiO₂ on monolayer WS₂, the barrier for holes is 0.97 eV above one group's measured value. In the check's SiO₂ on multilayer WS₂, the insulator's conduction edge over the channel's valence edge is 0.59 eV above one group's measured value, and the barrier for holes is 0.85 eV above one group's measured value. This design may miss by another amount.", "this_stack": {"electron_barrier_ev": 2.191, "hole_barrier_ev": 3.907, "r2scan_gap_at_one_k_point_ev": 2.508}, "mean_of_all_stacks": {"electron_barrier_ev": 2.302, "hole_barrier_ev": 3.799, "percent_with_a_gap": 100.0}, "partly_crystallised": false, "strongest_bragg_peak_of_the_cations": 0.209, "closest_pair_across_without_hydrogen": {"atoms": "S–O", "angstrom": 3.07}, "hydrogens_on_no_anion": 0, "oxygens_with_two_or_more_hydrogens": 1, "silicons_with_under_four_anions": 0, "quench_ps": 13.8, "structure_from_learned_potential": {"lattice_angstrom": [[10.97, 0.0, 0.0], [-5.485, 9.5, 0.0], [0.0, 0.0, 27.492]], "sites_fractional": [["W", 0.1757, 0.6728, 0.0547], ["S", 0.8426, 0.34, 0.9977], ["S", 0.8421, 0.3395, 0.1113], ["W", 0.3447, 0.0064, 0.0534], ["S", 0.0093, 0.6725, 0.9975], ["S", 0.0093, 0.6748, 0.1112], ["W", 0.1764, 0.1748, 0.0536], ["S", 0.8417, 0.8395, 0.9975], ["S", 0.8442, 0.8409, 0.1111], ["W", 0.3422, 0.506, 0.0551], ["S", 0.0088, 0.1735, 0.9973], ["S", 0.0101, 0.1727, 0.111], ["W", 0.509, 0.8394, 0.0549], ["S", 0.1762, 0.5061, 0.998], ["S", 0.1753, 0.5064, 0.1118], ["W", 0.5091, 0.3396, 0.0544], ["S", 0.1762, 0.0068, 0.9969], ["S", 0.1784, 0.0079, 0.1084], ["W", 0.6761, 0.6741, 0.0549], ["S", 0.3438, 0.3413, 0.9975], ["S", 0.3422, 0.3387, 0.1112], ["W", 0.8433, 0.0066, 0.0543], ["S", 0.5085, 0.6727, 0.9987], ["S", 0.5097, 0.6737, 0.1118], ["W", 0.6763, 0.1735, 0.0543], ["S", 0.3432, 0.8382, 0.9975], ["S", 0.3426, 0.8408, 0.1111], ["W", 0.8432, 0.5065, 0.0546], ["S", 0.5109, 0.1742, 0.9974], ["S", 0.5093, 0.173, 0.1109], ["W", 0.0087, 0.839, 0.0537], ["S", 0.6765, 0.5083, 0.9985], ["S", 0.6758, 0.5068, 0.1113], ["W", 0.0092, 0.3398, 0.0547], ["S", 0.6757, 0.006, 0.9979], ["S", 0.6767, 0.0071, 0.1111], ["Si", 0.5851, 0.0435, 0.3382], ["O", 0.3629, 0.7993, 0.7734], ["O", 0.8139, 0.613, 0.5748], ["Si", 0.5338, 0.4895, 0.6421], ["O", 0.7217, 0.216, 0.8803], ["Si", 0.2533, 0.0255, 0.6211], ["O", 0.3704, 0.2192, 0.4859], ["O", 0.8325, 0.7934, 0.4512], ["O", 0.8836, 0.0203, 0.6842], ["O", 0.5759, 0.6517, 0.3217], ["Zr", 0.9625, 0.3022, 0.6452], ["O", 0.5667, 0.8941, 0.3588], ["O", 0.968, 0.8415, 0.712], ["Si", 0.9176, 0.8515, 0.3467], ["Zr", 0.8098, 0.6042, 0.4301], ["Zr", 0.6217, 0.2418, 0.6193], ["O", 0.1472, 0.3384, 0.6724], ["O", 0.6686, 0.1542, 0.5491], ["O", 0.7204, 0.1546, 0.6604], ["O", 0.05, 0.9957, 0.3733], ["O", 0.055, 0.9517, 0.2064], ["O", 0.2512, 0.4688, 0.235], ["O", 0.564, 0.3491, 0.8996], ["O", 0.7452, 0.9618, 0.4715], ["O", 0.217, 0.2745, 0.5335], ["O", 0.1209, 0.416, 0.4884], ["O", 0.6177, 0.5344, 0.8287], ["O", 0.2958, 0.2506, 0.3626], ["Si", 0.1587, 0.3867, 0.4338], ["O", 0.2956, 0.6996, 0.2811], ["O", 0.5261, 0.8544, 0.5246], ["O", 0.9, 0.5848, 0.7511], ["Si", 0.7341, 0.0077, 0.6567], ["O", 0.6289, 0.7788, 0.8024], ["Si", 0.5335, 0.3679, 0.8423], ["O", 0.8838, 0.702, 0.3675], ["Zr", 0.5695, 0.8973, 0.7674], ["O", 0.3441, 0.7844, 0.4502], ["Zr", 0.7489, 0.0216, 0.5465], ["O", 0.1469, 0.0504, 0.6564], ["O", 0.053, 0.4548, 0.2978], ["Si", 0.9876, 0.7043, 0.7103], ["O", 0.6207, 0.4209, 0.3935], ["O", 0.1919, 0.0911, 0.2883], ["O", 0.4631, 0.0415, 0.4899], ["O", 0.7215, 0.7884, 0.5504], ["O", 0.9975, 0.6418, 0.449], ["O", 0.8558, 0.3534, 0.8004], ["Si", 0.6194, 0.78, 0.3578], ["Si", 0.2872, 0.3937, 0.8177], ["O", 0.2888, 0.5985, 0.7094], ["Si", 0.783, 0.7336, 0.5944], ["O", 0.5558, 0.6846, 0.4081], ["O", 0.6116, 0.4022, 0.6496], ["O", 0.2974, 0.4893, 0.3285], ["Zr", 0.4595, 0.4155, 0.5157], ["O", 0.1098, 0.5522, 0.7799], ["O", 0.824, 0.3635, 0.386], ["O", 0.1945, 0.8642, 0.2627], ["O", 0.4182, 0.1148, 0.6343], ["Si", 0.2252, 0.1322, 0.5158], ["O", 0.1225, 0.4841, 0.3978], ["Si", 0.4013, 0.8761, 0.4989], ["O", 0.3201, 0.6931, 0.6041], ["O", 0.6654, 0.2867, 0.4628], ["Si", 0.2305, 0.6757, 0.7456], ["Si", 0.2222, 0.5286, 0.2857], ["O", 0.0665, 0.3683, 0.5816], ["O", 0.3671, 0.3081, 0.8334], ["O", 0.6253, 0.9118, 0.7008], ["O", 0.4477, 0.9803, 0.3019], ["O", 0.863, 0.1077, 0.6075], ["O", 0.2613, 0.3789, 0.7597], ["O", 0.5593, 0.2988, 0.5494], ["Zr", 0.9402, 0.2988, 0.3432], ["Zr", 0.6284, 0.7409, 0.4761], ["O", 0.8409, 0.395, 0.6107], ["O", 0.216, 0.7971, 0.3541], ["O", 0.3224, 0.4284, 0.4322], ["O", 0.2085, 0.8605, 0.6234], ["O", 0.9448, 0.3949, 0.7072], ["O", 0.7458, 0.1446, 0.3195], ["O", 0.6486, 0.6633, 0.6339], ["Zr", 0.1662, 0.681, 0.4129], ["O", 0.4818, 0.3911, 0.2916], ["O", 0.6373, 0.5497, 0.481], ["O", 0.2696, 0.8235, 0.5349], ["O", 0.4286, 0.476, 0.6845], ["O", 0.042, 0.1973, 0.3238], ["Si", 0.9796, 0.9507, 0.6695], ["Si", 0.2922, 0.8372, 0.3008], ["O", 0.6099, 0.6978, 0.8945], ["Zr", 0.4366, 0.4618, 0.3645], ["Si", 0.661, 0.296, 0.4023], ["O", 0.9526, 0.8562, 0.29], ["O", 0.6334, 0.9037, 0.6108], ["O", 0.2329, 0.0593, 0.5652], ["Si", 0.0825, 0.3045, 0.5325], ["O", 0.6579, 0.0849, 0.7959], ["O", 0.456, 0.4735, 0.5897], ["O", 0.0332, 0.2264, 0.4178], ["Si", 0.1011, 0.9405, 0.2611], ["Si", 0.9096, 0.5629, 0.6058], ["O", 0.5616, 0.1398, 0.3794], ["O", 0.927, 0.6342, 0.6579], ["O", 0.0952, 0.0261, 0.4829], ["Si", 0.9471, 0.4647, 0.7587], ["Zr", 0.491, 0.6978, 0.5834], ["O", 0.1512, 0.7453, 0.7159], ["Si", 0.706, 0.2325, 0.8221], ["Si", 0.2151, 0.7491, 0.5869], ["Si", 0.5641, 0.6464, 0.8382], ["O", 0.5887, 0.2801, 0.812], ["Si", 0.5784, 0.1963, 0.5096], ["Si", 0.2757, 0.4438, 0.706], ["O", 0.1413, 0.3284, 0.8476], ["O", 0.9143, 0.8659, 0.6182], ["O", 0.4487, 0.6013, 0.5167], ["Si", 0.1498, 0.1441, 0.3379], ["Zr", 0.942, 0.0222, 0.4457], ["O", 0.9497, 0.1519, 0.515], ["O", 0.7921, 0.8845, 0.3613], ["O", 0.3928, 0.5587, 0.8319], ["O", 0.0584, 0.6205, 0.5795], ["H", 0.5013, 0.4665, 0.269], ["H", 0.2239, 0.4932, 0.2048], ["H", 0.401, 0.3054, 0.2801], ["H", 0.1252, 0.9796, 0.1812], ["H", 0.5838, 0.4262, 0.9211], ["H", 0.0773, 0.3598, 0.8378], ["H", 0.6838, 0.2626, 0.8998], ["H", 0.6121, 0.7828, 0.9042]]}, "structure_after_r2scan": {"lattice_angstrom": [[10.97, 0.0, 0.0], [-5.485, 9.5, 0.0], [0.0, 0.0, 27.492]], "sites_fractional": [["W", 0.2078, 0.6959, 0.052], ["S", 0.8746, 0.3625, 0.9948], ["S", 0.8747, 0.3624, 0.1091], ["W", 0.3755, 0.029, 0.0515], ["S", 0.0412, 0.6953, 0.9947], ["S", 0.0411, 0.6963, 0.109], ["W", 0.2079, 0.1967, 0.0513], ["S", 0.8738, 0.8621, 0.9946], ["S", 0.8744, 0.8624, 0.1088], ["W", 0.3743, 0.5288, 0.0521], ["S", 0.0406, 0.1958, 0.9945], ["S", 0.0415, 0.1955, 0.1089], ["W", 0.5411, 0.863, 0.0524], ["S", 0.2078, 0.529, 0.995], ["S", 0.2074, 0.5288, 0.1091], ["W", 0.5409, 0.3622, 0.0518], ["S", 0.2081, 0.0291, 0.9945], ["S", 0.2091, 0.0299, 0.1074], ["W", 0.7079, 0.6961, 0.0521], ["S", 0.3749, 0.3635, 0.9945], ["S", 0.3742, 0.3619, 0.1089], ["W", 0.8746, 0.029, 0.0518], ["S", 0.5407, 0.6968, 0.9957], ["S", 0.5411, 0.6957, 0.1093], ["W", 0.7082, 0.1959, 0.052], ["S", 0.3748, 0.8619, 0.9948], ["S", 0.3741, 0.8628, 0.1092], ["W", 0.8748, 0.529, 0.052], ["S", 0.5419, 0.1958, 0.9948], ["S", 0.5412, 0.1957, 0.1089], ["W", 0.0404, 0.8619, 0.0515], ["S", 0.7082, 0.5297, 0.9951], ["S", 0.7076, 0.5288, 0.109], ["W", 0.0409, 0.362, 0.0519], ["S", 0.7075, 0.0289, 0.9949], ["S", 0.7087, 0.0297, 0.1092], ["Si", 0.5784, 0.0384, 0.3403], ["O", 0.3535, 0.7905, 0.7757], ["O", 0.8037, 0.6085, 0.5761], ["Si", 0.5241, 0.486, 0.6432], ["O", 0.7116, 0.2085, 0.8805], ["Si", 0.2429, 0.0213, 0.6221], ["O", 0.3608, 0.216, 0.487], ["O", 0.824, 0.7911, 0.4516], ["O", 0.8734, 0.0148, 0.6852], ["O", 0.5655, 0.6444, 0.3224], ["Zr", 0.9519, 0.2969, 0.6461], ["O", 0.5577, 0.888, 0.3606], ["O", 0.9593, 0.8369, 0.713], ["Si", 0.9101, 0.8478, 0.3465], ["Zr", 0.8007, 0.6012, 0.4306], ["Zr", 0.6119, 0.2379, 0.6208], ["O", 0.1375, 0.3328, 0.6716], ["O", 0.6605, 0.1507, 0.5508], ["O", 0.7098, 0.1488, 0.6614], ["O", 0.0406, 0.9911, 0.3742], ["O", 0.0594, 0.9561, 0.2066], ["O", 0.2472, 0.4649, 0.2392], ["O", 0.5659, 0.3586, 0.8934], ["O", 0.7346, 0.9574, 0.472], ["O", 0.2064, 0.2699, 0.535], ["O", 0.1109, 0.4115, 0.4896], ["O", 0.5977, 0.508, 0.8135], ["O", 0.2871, 0.2447, 0.3657], ["Si", 0.15, 0.384, 0.435], ["O", 0.2904, 0.6962, 0.285], ["O", 0.5167, 0.85, 0.526], ["O", 0.8898, 0.5794, 0.7521], ["Si", 0.7238, 0.0018, 0.6577], ["O", 0.62, 0.7639, 0.8015], ["Si", 0.5193, 0.3493, 0.8362], ["O", 0.8755, 0.698, 0.3677], ["Zr", 0.5603, 0.8848, 0.7686], ["O", 0.336, 0.7807, 0.4513], ["Zr", 0.7391, 0.0167, 0.5476], ["O", 0.1372, 0.0466, 0.6573], ["O", 0.0461, 0.4525, 0.3004], ["Si", 0.9786, 0.6994, 0.7117], ["O", 0.6137, 0.4161, 0.3947], ["O", 0.1889, 0.0872, 0.2905], ["O", 0.4545, 0.0382, 0.4917], ["O", 0.7122, 0.7845, 0.551], ["O", 0.9878, 0.6395, 0.4503], ["O", 0.8409, 0.3455, 0.8002], ["Si", 0.6102, 0.7737, 0.3583], ["Si", 0.274, 0.3776, 0.817], ["O", 0.2763, 0.5908, 0.7109], ["Si", 0.7733, 0.7299, 0.5952], ["O", 0.5482, 0.6788, 0.4089], ["O", 0.6026, 0.3994, 0.6507], ["O", 0.2878, 0.4838, 0.3324], ["Zr", 0.4509, 0.4123, 0.5164], ["O", 0.0976, 0.5449, 0.7815], ["O", 0.8175, 0.359, 0.3879], ["O", 0.189, 0.8598, 0.2638], ["O", 0.4082, 0.1122, 0.6348], ["Si", 0.2154, 0.1285, 0.5169], ["O", 0.1148, 0.4829, 0.3996], ["Si", 0.3927, 0.8725, 0.5003], ["O", 0.3102, 0.6887, 0.605], ["O", 0.6577, 0.2827, 0.4643], ["Si", 0.2195, 0.6684, 0.7476], ["Si", 0.2155, 0.5248, 0.289], ["O", 0.0528, 0.3632, 0.5822], ["O", 0.3512, 0.2879, 0.8309], ["O", 0.6144, 0.9045, 0.7013], ["O", 0.4419, 0.9772, 0.3036], ["O", 0.8534, 0.1014, 0.6084], ["O", 0.2449, 0.3649, 0.7591], ["O", 0.5504, 0.2952, 0.5506], ["Zr", 0.9345, 0.2944, 0.3453], ["Zr", 0.619, 0.7372, 0.4768], ["O", 0.8302, 0.3907, 0.6118], ["O", 0.2083, 0.7978, 0.3558], ["O", 0.3133, 0.4238, 0.4342], ["O", 0.1993, 0.8565, 0.6246], ["O", 0.9362, 0.3914, 0.7078], ["O", 0.7395, 0.1387, 0.322], ["O", 0.6389, 0.6602, 0.6347], ["Zr", 0.1571, 0.6794, 0.4143], ["O", 0.4721, 0.3833, 0.2936], ["O", 0.6285, 0.546, 0.4816], ["O", 0.2602, 0.8198, 0.5359], ["O", 0.418, 0.4728, 0.6851], ["O", 0.0368, 0.194, 0.3245], ["Si", 0.9703, 0.946, 0.6707], ["Si", 0.2858, 0.8346, 0.3027], ["O", 0.61, 0.6498, 0.8891], ["Zr", 0.4288, 0.4558, 0.3664], ["Si", 0.6544, 0.2914, 0.4039], ["O", 0.9484, 0.8559, 0.2899], ["O", 0.6232, 0.8986, 0.6114], ["O", 0.2215, 0.0538, 0.566], ["Si", 0.0715, 0.2993, 0.5335], ["O", 0.6585, 0.0717, 0.7975], ["O", 0.4476, 0.47, 0.5904], ["O", 0.023, 0.2243, 0.4183], ["Si", 0.0986, 0.9391, 0.2614], ["Si", 0.8998, 0.5587, 0.6071], ["O", 0.555, 0.1345, 0.3816], ["O", 0.9187, 0.6302, 0.6591], ["O", 0.0862, 0.0233, 0.4834], ["Si", 0.9357, 0.4585, 0.7597], ["Zr", 0.481, 0.6931, 0.5846], ["O", 0.142, 0.7397, 0.7177], ["Si", 0.6952, 0.2187, 0.8222], ["Si", 0.2051, 0.745, 0.588], ["Si", 0.555, 0.6221, 0.8327], ["O", 0.5678, 0.2501, 0.8097], ["Si", 0.5709, 0.1931, 0.5112], ["Si", 0.2634, 0.4365, 0.7065], ["O", 0.1307, 0.3145, 0.8481], ["O", 0.9051, 0.8613, 0.6192], ["O", 0.4406, 0.598, 0.5174], ["Si", 0.1433, 0.1396, 0.3394], ["Zr", 0.9323, 0.0186, 0.4466], ["O", 0.9394, 0.1468, 0.5157], ["O", 0.7829, 0.8785, 0.3608], ["O", 0.383, 0.5429, 0.8303], ["O", 0.0484, 0.6164, 0.5804], ["H", 0.491, 0.4563, 0.27], ["H", 0.2211, 0.4874, 0.2085], ["H", 0.3948, 0.295, 0.2817], ["H", 0.1316, 0.9879, 0.1819], ["H", 0.5919, 0.4474, 0.909], ["H", 0.0699, 0.3524, 0.8417], ["H", 0.6784, 0.2609, 0.8992], ["H", 0.6061, 0.7215, 0.908]]}, "definitions": "The barrier for holes is the channel's valence edge less the insulator's, and that for electrons is the insulator's conduction edge less the channel's. By our own rule, the glass's valence edge passes over one filled level for every 20 anions, which in oxides usually puts it 0.2 to 0.7 eV under the highest, and with nitrogen can put it further. Its conduction edge passes over up to as many empty levels that are spread over fewer than ten atoms.", "run_times": ["r²SCAN and HSE06 on the channel in our DFT code, 2 runs (3 to 12 atoms): 22 to 28 s each on 16 vCPUs (AMD EPYC, Intel Xeon).", "melt, quench and vibrations of the glass with PET-MAD, 6 runs (111 atoms): 1,100 to 2,789 s each on 4 vCPUs (AMD EPYC, Intel Xeon).", "r²SCAN relaxation of the glass in our DFT code, 6 runs (111 atoms): 137 to 367 s each on 16 vCPUs (AMD EPYC, Intel Xeon).", "levels of the glass in our DFT code, once with HSE06 and twice with dielectric-dependent PBE0, 6 runs (111 atoms): 236 to 490 s each on 16 vCPUs (AMD EPYC, Intel Xeon).", "melt and quench of the film with PET-MAD, 16 runs (132 atoms): 725 to 1,643 s each on 4 vCPUs (AMD EPYC, Intel Xeon).", "relaxation of the sheet on the film with PET-MAD and D3, 16 runs (168 atoms): 282 to 902 s each on 4 vCPUs (AMD EPYC, Intel Xeon).", "r²SCAN+rVV10 relaxation of the stack in our DFT code, 16 runs (168 atoms): 51 to 141 s each on 16 vCPUs (AMD EPYC, Intel Xeon)."]}